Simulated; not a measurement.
{"formula": "K3Cu2FeF9", "space_group": "P-3m1", "property": "band gap", "method": {"name": "HSE06, without phonons or spin–orbit coupling", "program": "dft", "known_error": "In our tests on 44 magnetic insulators of 3d metals, HSE06 missed the measured gap, mostly an edge of absorption, by 0.7 eV on average, and was usually too wide."}, "notes": ["The least direct gap is taken within one spin.", "HSE06's band edges were sought on its k-mesh, at points where the ground state's bands lie at or near their edges, and where its own levels pointed to a narrower gap. So a place that symmetry doesn't fix is usually taken from those bands, and is only rough.", "HSE06 can hold up moments and open a false gap in a compound that is really a metal, as many with one d electron or a mixed valence are.", "Coordinates of k are in the reciprocal axes of the conventional cell.", "The remaining notes are on the crystal's structure and ground state.", "r²SCAN+U can choose the wrong magnetic order, or give one to a crystal that really has none."], "caution": "Some of these results are doubtful; see the notes after them.", "structure": {"cell": {"a": 5.742, "c": 7.002}, "sites": [["K", "1a", 0, 0, 0], ["K", "2d", "1/3", "2/3", 0.3245], ["Cu", "2d", "1/3", "2/3", 0.8372], ["Fe", "1b", 0, 0, 0.5], ["F", "3e", 0.5, 0, 0], ["F", "6i", 0.1647, 0.8353, 0.6617]], "relaxed_in": "r²SCAN+U (U = 2.5 eV on Fe)", "starting_structure": "a calculated one from the Alexandria database"}, "values": {"band_gap_eV": 0.17, "gap_type": "between opposite spins", "valence_top_at": "L", "conduction_bottom_at": "near k = (0.27, 0.2, 0)", "least_direct_gap_eV": 1.8, "least_direct_gap_at": "near k = (0.2, 0.2, 0)", "sizes_of_the_largest_moments_within_atomic_spheres_μB": {"Fe": 3.39, "Cu": 0.83}}, "ground_state": {"method": "r²SCAN+U", "program": "dft", "energy_above_hull_meV_per_atom": 34, "band_gap_eV": 0.0, "magnetic_order": "ferrimagnetic"}, "notes_on_the_results": {"notes": ["Those differ slightly, which adds to the error of any difference between the runs, and can by itself fail a check.", "The valence top is in the minority spin, and the conduction bottom in the other.", "HSE06's state is the lower of two that were found with the d or f orbitals filled differently, by 45 meV per atom.", "HSE06's run for the gap ends with other moments than the ground state's: the net moment per formula unit goes from 2.99 to 2.00 μB.", "The remaining notes are on the crystal's structure and ground state.", "Against the structure on which the magnetic orders were first compared, the lowest one's relaxation strains the crystal by up to 1.1% and shifts atoms by up to 0.07 Å.", "The Cu ions lie on a symmetry axis and, by a rough count from the net moment, may have their d level partly filled. Uniform strains that split it led to no clearly lower state, but no run started from a Jahn–Teller distortion that alternates from ion to ion. So r²SCAN+U could have missed a gap that needs such a distortion, or an order of the orbitals or charges.", "The ground state's Fermi level lies about 0.5 eV below a gap of about 1.4 eV, with 2 holes between them for every 15 atoms.", "The crystal comes out as a metal with its U, which suits insulators: a U favours moments, and an order of charges or orbitals that would open a gap can be missed."]}, "run_times": {"this_property": ["HSE06 single point with band energies (15 atoms, 100 k-points, bands at 6 k-points, spin-polarised): 15 min on 16 vCPUs (Intel Xeon).", "PBEsol+U single point, 4 runs (15 atoms, 18 k-points, spin-polarised): 13 to 71 s each on 4 vCPUs (Intel Xeon), summing to 2.8 min.", "PBEsol+U search for the lowest filling of the orbitals (15 atoms, 18 k-points, spin-polarised, light settings): 3.6 min on 4 vCPUs (Intel Xeon).", "PBEsol+U single point, 2 runs (15 atoms, 18 k-points, spin-polarised): 4.5 to 5.2 min each on 4 vCPUs (Intel Xeon).", "HSE06 single point with band energies, 2 runs (15 atoms, 100 k-points, spin-polarised): 8.4 min (bands at 6 k-points) and 10 min (bands at 20 k-points) on 16 vCPUs (Intel Xeon).", "Together these used 10 vCPU-hours."]}}